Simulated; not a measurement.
{"formula": "C21H14ClNO", "space_group": "P-1", "property": "Bader charges", "method": {"name": "r²SCAN+rVV10, with Bader's analysis of the density", "program": "our DFT code", "known_error": "In our tests on over 100 crystals, our DFT code's and VASP's mean charges of an element differed by 0.01 e in the median, and by about 0.3 e at most, in perchlorates, where our DFT code's match a calculation with all the electrons."}, "notes": ["Sites are numbered by element in the order of the structure's list, and are given only where an element's atoms differ by 0.05 e or more.", "A Bader charge is not an oxidation state: in a salt it's usually smaller, and in an alloy it also counts how the atoms share the space.", "Our own script averages the atoms' charges, and gives any maximum of the density on a bond between two like atoms of a non-metal or metalloid to those atoms.", "The remaining notes are on the crystal's structure and ground state.", "In a crystal of molecules, the gap in r²SCAN+rVV10 was typically 35 to 45% narrower than by G₀W₀ in our tests."], "values": {"mean_charges_e": {"C": 0.09, "H": 0.07, "O": -1.24, "N": -1.31, "Cl": -0.27}, "charges_of_unlike_sites_e": {"C1": -0.04, "C2": -0.04, "C3": -0.02, "C4": 0.01, "C5": -0.04, "C6": -0.01, "C7": -0.04, "C8": -0.03, "C9": -0.04, "C10": -0.03, "C11": 0.3, "C12": -0.03, "C13": 0.03, "C14": -0.04, "C15": -0.01, "C16": 0.0, "C17": 0.0, "C18": 0.04, "C19": 0.37, "C20": 0.02, "C21": 1.44, "H1": 0.06, "H2": 0.11, "H3": 0.05, "H4": 0.1, "H5": 0.05, "H6": 0.05, "H7": 0.07, "H8": 0.04, "H9": 0.06, "H10": 0.09, "H11": 0.08, "H12": 0.07, "H13": 0.08, "H14": 0.07}, "mean_basin_volumes_Å3": {"C": 10.6, "H": 6.7, "O": 17.9, "N": 11.1, "Cl": 31.7}}, "structure": {"cell": {"a": 7.526, "b": 8.707, "c": 12.017, "alpha": 104.26, "beta": 92.94, "gamma": 93.9}, "sites": [["C", "2i", 0.0044, 0.2252, 0.2813], ["C", "2i", 0.0092, 0.8101, 0.8381], ["C", "2i", 0.0463, 0.1925, 0.7087], ["C", "2i", 0.0696, 0.2495, 0.9782], ["C", "2i", 0.0762, 0.1731, 0.593], ["C", "2i", 0.0747, 0.2927, 0.1041], ["C", "2i", 0.0964, 0.366, 0.3449], ["C", "2i", 0.1637, 0.4355, 0.1686], ["C", "2i", 0.1743, 0.4715, 0.2879], ["C", "2i", 0.194, 0.2021, 0.7853], ["C", "2i", 0.2084, 0.2315, 0.9106], ["C", "2i", 0.248, 0.1612, 0.5537], ["C", "2i", 0.3498, 0.5977, 0.7779], ["C", "2i", 0.3654, 0.1926, 0.746], ["C", "2i", 0.3953, 0.1705, 0.6304], ["C", "2i", 0.4126, 0.1415, 0.1147], ["C", "2i", 0.4076, 0.6213, 0.8929], ["C", "2i", 0.4178, 0.7022, 0.7171], ["C", "2i", 0.4691, 0.2517, 0.0548], ["C", "2i", 0.4675, 0.1655, 0.23], ["C", "2i", 0.494, 0.2151, 0.8456], ["H", "2i", 0.0364, 0.8329, 0.4685], ["H", "2i", 0.0619, 0.7739, 0.0675], ["H", "2i", 0.0595, 0.8571, 0.6755], ["H", "2i", 0.0874, 0.7989, 0.2619], ["H", "2i", 0.0813, 0.92, 0.8873], ["H", "2i", 0.1063, 0.3944, 0.4382], ["H", "2i", 0.2246, 0.5189, 0.1252], ["H", "2i", 0.2454, 0.5824, 0.3362], ["H", "2i", 0.2659, 0.1471, 0.4629], ["H", "2i", 0.2543, 0.4994, 0.7358], ["H", "2i", 0.3208, 0.04, 0.0728], ["H", "2i", 0.3593, 0.5394, 0.9415], ["H", "2i", 0.4186, 0.0834, 0.2781], ["H", "2i", 0.4707, 0.8368, 0.3986], ["O", "2i", 0.3434, 0.7865, 0.1518], ["N", "2i", 0.3933, 0.2378, 0.9418], ["Cl", "2i", 0.3597, 0.6661, 0.5707]], "relaxed_in": "r²SCAN+rVV10", "starting_structure": "a measured one from the Crystallography Open Database"}, "ground_state": {"method": "r²SCAN+rVV10", "program": "our DFT code", "energy_above_hull_meV_per_atom": 233, "magnetic_order": "none"}, "notes_on_the_results": {"notes": ["The remaining notes are on the crystal's structure and ground state.", "Its volume ends 7% smaller than in the measured structure from which it began. The calculation leaves out thermal and zero-point expansion."]}, "run_times": {"this_property": ["Our DFT code, r²SCAN+rVV10 single point with Bader charges (76 atoms, 60 k-points): 51 s on 16 vCPUs (AMD EPYC)."]}}